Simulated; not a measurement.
{"formula": "ZnNiScO4", "space_group": "C2/c", "property": "infrared spectrum", "method": {"name": "r²SCAN+U (U = 2.4 eV on Ni), from the harmonic vibrations at Γ and the Born charges, with those charges from Berry phases, and with the electronic permittivity in HSE06", "program": "dft", "known_error": "In our tests of r²SCAN on 200 measured infrared and Raman lines of 41 crystals, half of the frequencies were within 1.6% and nine in ten within 7%, soft ones worst, but no intensity was compared with a measurement; none of those tests was on a magnet."}, "notes": ["In our tests HSE06's electronic permittivity was 5% below the measured one in MnO, and 7 to 25% below PBEsol+U's in four oxides.", "By symmetry, the optical modes are 7Ag + 8Bg, seen in Raman spectra alone; and 12Au + 12Bu, seen in infrared spectra alone.", "Only a few kinds of bond are examined in naming a mode's motion, so it may also stretch others.", "The magnetic order has less symmetry than the atoms, and the modes are averaged over its domains, so any splitting that it causes is left out.", "The lines are at their harmonic, transverse frequencies. Stability away from Γ wasn't calculated. Intensities are areas, averaged over directions and for a mole of the formula as it's written. A relative one has the largest as 100, and is null where symmetry forbids the line. Brackets give the direction of the field that is absorbed. Only the main shares of the kinetic energy are given.", "The remaining notes are on the crystal's structure and ground state.", "In our tests on oxides, the gap in r²SCAN with a U missed measured ones by 0.5 eV on average, and was about as often too wide as too narrow.", "r²SCAN+U can choose the wrong magnetic order, or give one to a crystal that really has none.", "With a U, an order of the d orbitals can distort a crystal far more than it really does."], "caution": "Some of these results are doubtful; see the notes after them.", "structure": {"cell": {"a": 8.385, "b": 8.226, "c": 6.03, "beta": 133.01}, "sites": [["Zn", "4e", 0, 0.3657, 0.25], ["Ni", "4a", 0, 0, 0], ["Sc", "4c", 0.25, 0.25, 0], ["O", "8f", 0.0088, 0.2316, 0.5258], ["O", "8f", 0.2268, 0.0018, 0.4919]], "relaxed_in": "r²SCAN+U (U = 2.4 eV on Ni)", "starting_structure": "a calculated one from the Alexandria database"}, "values": {"infrared_active_lines": 24, "strongest_line_cm-1": 479, "its_intensity_km_per_mol": 811, "total_intensity_km_per_mol": 4587, "highest_polar_longitudinal_frequency_cm-1": 673, "lines": [{"frequency_cm-1": 130, "symmetry": "Bu (⊥ b)", "relative_intensity": 3, "raman_active": false, "kinetic_energy": "Sc 42%, Zn 25%, Ni 20%"}, {"frequency_cm-1": 137, "symmetry": "Au (∥ b)", "relative_intensity": 0, "raman_active": false, "kinetic_energy": "Sc 53%, Ni 31%, O 16%"}, {"frequency_cm-1": 153, "symmetry": "Bg", "relative_intensity": null, "raman_active": true, "kinetic_energy": "Zn 90%"}, {"frequency_cm-1": 162, "symmetry": "Bu (⊥ b)", "relative_intensity": 3, "raman_active": false, "kinetic_energy": "Sc 44%, Zn 30%"}, {"frequency_cm-1": 167, "symmetry": "Ag", "relative_intensity": null, "raman_active": true, "kinetic_energy": "Zn 95%"}, {"frequency_cm-1": 168, "symmetry": "Au (∥ b)", "relative_intensity": 3, "raman_active": false, "kinetic_energy": "Zn 53%, Ni 21%"}, {"frequency_cm-1": 183, "symmetry": "Bu (⊥ b)", "relative_intensity": 4, "raman_active": false, "kinetic_energy": "Zn 49%, Ni 33%"}, {"frequency_cm-1": 187, "symmetry": "Bg", "relative_intensity": null, "raman_active": true, "kinetic_energy": "Zn 92%"}, {"frequency_cm-1": 191, "symmetry": "Bu (⊥ b)", "relative_intensity": 4, "raman_active": false, "kinetic_energy": "Ni 47%, Sc 34%, O 19%"}, {"frequency_cm-1": 225, "symmetry": "Au (∥ b)", "relative_intensity": 9, "raman_active": false, "kinetic_energy": "Ni 64%, Sc 19%", "motion": "stretches Ni–O"}, {"frequency_cm-1": 265, "symmetry": "Au (∥ b)", "relative_intensity": 14, "raman_active": false, "kinetic_energy": "Ni 51%, Sc 38%"}, {"frequency_cm-1": 293, "symmetry": "Ag", "relative_intensity": null, "raman_active": true, "kinetic_energy": "O 99%", "motion": "stretches Ni–O"}, {"frequency_cm-1": 299, "symmetry": "Bu (⊥ b)", "relative_intensity": 30, "raman_active": false, "kinetic_energy": "Sc 37%, Ni 33%, O 18%"}, {"frequency_cm-1": 313, "symmetry": "Bu (⊥ b)", "relative_intensity": 85, "raman_active": false, "kinetic_energy": "O 71%", "motion": "stretches Ni–O"}, {"frequency_cm-1": 316, "symmetry": "Au (∥ b)", "relative_intensity": 0, "raman_active": false, "kinetic_energy": "Sc 45%, O 28%, Ni 24%"}, {"frequency_cm-1": 316, "symmetry": "Bg", "relative_intensity": null, "raman_active": true, "kinetic_energy": "O 91%", "motion": "stretches Ni–O"}, {"frequency_cm-1": 341, "symmetry": "Bu (⊥ b)", "relative_intensity": 7, "raman_active": false, "kinetic_energy": "Sc 44%, Ni 20%, Zn 19%"}, {"frequency_cm-1": 358, "symmetry": "Bg", "relative_intensity": null, "raman_active": true, "kinetic_energy": "O 98%", "motion": "stretches Ni–O"}, {"frequency_cm-1": 373, "symmetry": "Au (∥ b)", "relative_intensity": 0, "raman_active": false, "kinetic_energy": "O 72%"}, {"frequency_cm-1": 379, "symmetry": "Ag", "relative_intensity": null, "raman_active": true, "kinetic_energy": "O 99%", "motion": "stretches Ni–O"}, {"frequency_cm-1": 418, "symmetry": "Ag", "relative_intensity": null, "raman_active": true, "kinetic_energy": "O 100%"}, {"frequency_cm-1": 422, "symmetry": "Au (∥ b)", "relative_intensity": 69, "raman_active": false, "kinetic_energy": "Sc 77%, O 18%"}, {"frequency_cm-1": 428, "symmetry": "Bu (⊥ b)", "relative_intensity": 52, "raman_active": false, "kinetic_energy": "O 78%, Sc 20%"}, {"frequency_cm-1": 445, "symmetry": "Bg", "relative_intensity": null, "raman_active": true, "kinetic_energy": "O 98%"}, {"frequency_cm-1": 446, "symmetry": "Bu (⊥ b)", "relative_intensity": 32, "raman_active": false, "kinetic_energy": "O 80%, Ni 16%", "motion": "stretches Ni–O"}, {"frequency_cm-1": 467, "symmetry": "Au (∥ b)", "relative_intensity": 18, "raman_active": false, "kinetic_energy": "O 80%"}, {"frequency_cm-1": 479, "symmetry": "Bu (⊥ b)", "relative_intensity": 100, "raman_active": false, "kinetic_energy": "O 66%, Ni 29%", "motion": "stretches Ni–O"}, {"frequency_cm-1": 482, "symmetry": "Bg", "relative_intensity": null, "raman_active": true, "kinetic_energy": "O 98%"}, {"frequency_cm-1": 482, "symmetry": "Ag", "relative_intensity": null, "raman_active": true, "kinetic_energy": "O 97%", "motion": "stretches Zn–O"}, {"frequency_cm-1": 494, "symmetry": "Au (∥ b)", "relative_intensity": 2, "raman_active": false, "kinetic_energy": "O 92%"}, {"frequency_cm-1": 510, "symmetry": "Au (∥ b)", "relative_intensity": 52, "raman_active": false, "kinetic_energy": "O 69%, Ni 30%", "motion": "stretches Ni–O"}, {"frequency_cm-1": 543, "symmetry": "Ag", "relative_intensity": null, "raman_active": true, "kinetic_energy": "O 100%", "motion": "stretches Ni–O"}, {"frequency_cm-1": 546, "symmetry": "Bu (⊥ b)", "relative_intensity": 15, "raman_active": false, "kinetic_energy": "O 78%", "motion": "stretches Zn–O and Ni–O"}, {"frequency_cm-1": 547, "symmetry": "Bg", "relative_intensity": null, "raman_active": true, "kinetic_energy": "O 97%", "motion": "stretches Zn–O and Ni–O"}, {"frequency_cm-1": 556, "symmetry": "Au (∥ b)", "relative_intensity": 35, "raman_active": false, "kinetic_energy": "O 78%", "motion": "stretches Zn–O and Ni–O"}, {"frequency_cm-1": 581, "symmetry": "Bu (⊥ b)", "relative_intensity": 28, "raman_active": false, "kinetic_energy": "O 76%, Ni 15%", "motion": "stretches Zn–O and Ni–O"}, {"frequency_cm-1": 597, "symmetry": "Bg", "relative_intensity": null, "raman_active": true, "kinetic_energy": "O 100%"}, {"frequency_cm-1": 635, "symmetry": "Au (∥ b)", "relative_intensity": 0, "raman_active": false, "kinetic_energy": "O 88%", "motion": "stretches Zn–O"}, {"frequency_cm-1": 658, "symmetry": "Ag", "relative_intensity": null, "raman_active": true, "kinetic_energy": "O 100%", "motion": "stretches Zn–O"}]}, "ground_state": {"method": "r²SCAN+U", "program": "dft", "energy_above_hull_meV_per_atom": 55, "magnetic_order": "antiferromagnetic", "kind_of_order_is_decided_in_this_method": false}, "notes_on_the_results": {"notes": ["The second strongest line, at 313 cm⁻¹, is 85% as strong as the strongest, so a small error could make them change places.", "The Born charges, as means over directions and each element's atoms, are 2.39 for Zn, 1.93 for Ni, 3.78 for Sc and −2.02 for O. A line's dipole needn't follow from the mean Born charges, since their principal values run from 1.48 to 2.59 for Ni and from 2.16 to 5.76 for Sc.", "The remaining notes are on the crystal's structure and ground state.", "The crystal's relaxation began in space group Imma with 14 atoms in the primitive cell, and didn't keep that symmetry.", "The magnetic order is undecided, since the lowest states are too close to rank with confidence.", "The gap depends on the order: in r²SCAN+U and on the same k-points, another state, with a net moment of 1.0 μB per formula unit, has a gap that is 0.20 eV narrower."]}, "run_times": {"this_property": ["r²SCAN+U finite-difference Γ-point phonons with their ground state (14 atoms, 144 k-points, spin-polarised): 14 min on 16 vCPUs (AMD EPYC).", "r²SCAN+U single point with Berry-phase polarisation, 43 runs (14 atoms, 294 k-points, spin-polarised): 29 s to 2.2 min each on 16 vCPUs, summing to 42 min.", "HSE06 single point (14 atoms, 60 k-points, spin-polarised): 9.4 min on 16 vCPUs (Intel Xeon).", "HSE06 DFPT permittivity and Born charges with their ground state (14 atoms, 60 k-points, further k-points of its own for the field's response, spin-polarised): 13 min on 32 vCPUs (Intel Xeon).", "Together these used 24 vCPU-hours."]}}